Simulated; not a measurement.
{"formula": "Ca2SnS3", "space_group": "P-3m1", "property": "elastic stiffness", "method": {"name": "r²SCAN, from the stresses under strains of about 1% with the atoms relaxed, at 0 K", "program": "dft", "known_error": "In our tests of r²SCAN on semiconductors and insulators without moments, the bulk modulus was typically 6% from the measured one (167 crystals), and the shear modulus 4%, mostly too high (57)."}, "notes": ["The constants are the independent ones, in Voigt's notation, with x along a and y in the plane of a and b.", "The first three moduli are a polycrystal's, as Hill's means of Reuss's and Voigt's bounds, and they give the sound speeds and the Debye temperature. The hydrostatic bulk modulus is a single crystal's, in the limit of zero pressure. The minimum conductivity is Cahill's estimate of what vibrations alone would carry in the same solid fully disordered, at high temperature, and isn't the crystal's.", "An elastically stable crystal can still have unstable vibrations.", "The values leave out spin–orbit coupling.", "The remaining notes are on the crystal's structure and ground state.", "The gap in r²SCAN is typically 20 to 30% too narrow, by our tests."], "structure": {"cell": {"a": 4.057, "c": 10.046}, "sites": [["Ca", "2d", "1/3", "2/3", 0.3372], ["Sn", "1a", 0, 0, 0], ["S", "1b", 0, 0, 0.5], ["S", "2d", "1/3", "2/3", 0.8244]], "relaxed_in": "r²SCAN", "starting_structure": "a calculated one from the Open Quantum Materials Database"}, "values": {"bulk_modulus_GPa": 60.3, "shear_modulus_GPa": 37.5, "young_modulus_GPa": 93.2, "poisson_ratio": 0.24, "elastically_stable": true, "elastic_constants_GPa": {"C11": 105, "C12": 31.2, "C13": 41.9, "C33": 103, "C44": 47.7, "C14": 13.2}, "density_g_per_cm3": 3.42, "hydrostatic_bulk_modulus_GPa": 60.3, "bulk_modulus_bounds_GPa": [60.3, 60.3], "shear_modulus_bounds_GPa": [35.4, 39.6], "universal_anisotropy_index": 0.6, "bulk_over_shear_modulus": 1.61, "young_moduli_along_x_y_z_GPa": [80.4, 80.4, 77.3], "linear_compressibilities_along_x_y_z_per_TPa": [5.82, 5.82, 4.97], "longitudinal_sound_speed_km_per_s": 5.68, "transverse_sound_speed_km_per_s": 3.31, "mean_sound_speed_km_per_s": 3.67, "debye_temperature_K": 380, "minimum_lattice_thermal_conductivity_W_per_m_K": 0.83}, "ground_state": {"method": "r²SCAN", "program": "dft", "energy_above_hull_meV_per_atom": 63, "magnetic_order": "none"}, "notes_on_the_results": {"notes": ["The remaining notes are on the crystal's structure and ground state.", "Another structure of this formula, one from Alexandria in space group Immm, lies 9 meV per atom below the crystal."]}, "run_times": {"this_property": ["r²SCAN relaxation in a fixed cell for the elastic constants, 4 runs (6 atoms, 144 k-points): from 6 s (2 steps) to 7 s (3 steps) on 4 vCPUs (AMD EPYC), summing to 26 s."]}}